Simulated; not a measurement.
{"formula": "Ca3Si4", "space_group": "P6_3/m", "property": "elastic stiffness", "method": {"name": "r²SCAN, from the stresses under strains of about 1% with the atoms relaxed, at 0 K", "program": "dft", "known_error": "In our tests of r²SCAN on semiconductors and insulators without moments, the bulk modulus was typically 6% from the measured one (167 crystals), and the shear modulus 4%, mostly too high (57). The strained cells have tetrahedra with Blöchl's correction."}, "notes": ["The constants are the independent ones, in Voigt's notation, with x along a and y in the plane of a and b.", "The first three moduli are a polycrystal's, as Hill's means of Reuss's and Voigt's bounds, and they give the sound speeds and the Debye temperature. The hydrostatic bulk modulus is a single crystal's, in the limit of zero pressure. The minimum conductivity is Cahill's estimate of what vibrations alone would carry in the same solid fully disordered, at high temperature, and isn't the crystal's.", "An elastically stable crystal can still have unstable vibrations."], "caution": "The crystal's structure or ground state is in some doubt; see the notes after the results.", "structure": {"cell": {"a": 8.529, "c": 14.89}, "sites": [["Ca", "2a", 0, 0, 0.25], ["Ca", "2b", 0, 0, 0], ["Ca", "2c", "1/3", "2/3", 0.25], ["Ca", "12i", 0.0939, 0.4215, 0.5972], ["Si", "2d", "2/3", "1/3", 0.25], ["Si", "4f", "1/3", "2/3", 0.0579], ["Si", "6h", 0.3824, 0.0562, 0.25], ["Si", "12i", 0.0911, 0.3548, 0.1105]], "relaxed_in": "r²SCAN", "starting_structure": "a calculated one from the Materials Project"}, "values": {"bulk_modulus_GPa": 60.9, "shear_modulus_GPa": 44.2, "young_modulus_GPa": 107, "poisson_ratio": 0.21, "elastically_stable": true, "elastic_constants_GPa": {"C11": 125, "C12": 35.6, "C13": 24.8, "C33": 127, "C44": 39.8}, "density_g_per_cm3": 2.47, "hydrostatic_bulk_modulus_GPa": 60.9, "bulk_modulus_bounds_GPa": [60.9, 60.9], "shear_modulus_bounds_GPa": [43.9, 44.4], "universal_anisotropy_index": 0.06, "bulk_over_shear_modulus": 1.38, "young_moduli_along_x_y_z_GPa": [113, 113, 120], "linear_compressibilities_along_x_y_z_per_TPa": [5.32, 5.32, 5.79], "longitudinal_sound_speed_km_per_s": 6.96, "transverse_sound_speed_km_per_s": 4.23, "mean_sound_speed_km_per_s": 4.67, "debye_temperature_K": 494, "minimum_lattice_thermal_conductivity_W_per_m_K": 1.1}, "ground_state": {"method": "r²SCAN", "program": "dft", "energy_above_hull_meV_per_atom": 0, "magnetic_order": "none"}, "notes_on_the_results": {"notes": ["The remaining notes are on the crystal's structure and ground state.", "Learned potentials relaxed some other structures of this formula and put them higher, and DFT didn't calculate them, so one may still be lower.", "In r²SCAN, a gap as narrow as this crystal's is often half the real one, or less."]}, "run_times": {"this_property": ["r²SCAN relaxation in a fixed cell for the elastic constants, 4 runs (42 atoms, 320 k-points, 4 steps): 33 s to 4.3 min each on 16 vCPUs, summing to 10 min."]}}